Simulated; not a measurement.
{"formula": "Ca3CuGa3Ge2", "space_group": "P-62m", "property": "relaxed structure and formation energy", "method": {"name": "r²SCAN", "program": "dft", "known_error": "On alloys and other crystals with few anions or none in our tests, it missed measured formation enthalpies by 0.05 eV per atom and volumes by 1.5% on average. Its competing phases and elements may have used any of our builds. Put on one zero, their energies agreed within 0.13 meV per atom in nine of ten, but about one magnetic run in fifty ended in another state."}, "notes": ["A learned potential took the relaxation's first steps, and DFT finished it. No distortion of lower symmetry was looked for, except any that an order of spins or orbitals brings, so the crystal may be unstable against one.", "The hull is built from a list of measured and predicted phases of these elements, in the same method. Most of those were relaxed by a learned potential and then loosely by DFT, which in a few left the potential's cell as it was.", "In our tests the cohesive energies of 22 transition metals missed by 0.4 eV per atom on average, and a compound carries its elements' errors in proportion.", "The states at the Fermi level are averaged over about 0.1 eV.", "The formation energy is relative to fcc Ca, fcc Cu, α-Ga and diamond Ge.", "Our list of phases has no other structure of this formula, so none was compared."], "structure": {"cell": {"a": 6.976, "c": 4.302}, "sites": [["Ca", "3f", 0.4172, 0, 0], ["Cu", "1a", 0, 0, 0], ["Ga", "3g", 0.7664, 0, 0.5], ["Ge", "2d", "1/3", "2/3", 0.5]], "relaxed_in": "r²SCAN", "before_relaxation": {"source": "a calculated one from the Alexandria database", "space_group": "P-62m", "cell": {"a": 7.064, "c": 4.331}, "sites": [["Ca", "3f", 0.4176, 0, 0], ["Cu", "1a", 0, 0, 0], ["Ga", "3g", 0.7655, 0, 0.5], ["Ge", "2d", "1/3", "2/3", 0.5]]}}, "values": {"formation_energy_eV_per_atom": -0.542, "energy_above_hull_meV_per_atom": 48, "cohesive_energy_eV_per_atom": 3.48, "band_gap_eV": 0.0, "states_at_fermi_level_per_eV_per_atom": 0.19, "unenhanced_sommerfeld_coefficient_mJ_per_K2_per_mol_of_atoms": 0.45, "density_g_per_cm3": 4.93, "volume_Å3_per_atom": 20.15, "magnetic_order": "none", "dimensions_of_bonding": 3, "is_polar": false, "nearest_neighbours_Å": {"Cu–Ga": 2.7, "Ga–Ge": 2.74, "Ca–Cu": 2.91}, "neighbours": {"Ca": "1 Cu at 2.91 Å, 4 Ge at 3.00 Å, 6 Ga (2 at 3.25 and 4 at 3.32 Å) and 4 Ca at 3.63 Å", "Cu": "6 Ga at 2.70 Å and 3 Ca at 2.91 Å", "Ga": "2 Cu at 2.70 Å, 2 Ge at 2.74 Å, 2 Ga at 2.82 Å and 6 Ca (2 at 3.25 and 4 at 3.32 Å)", "Ge": "3 Ga at 2.74 Å and 6 Ca at 3.00 Å"}, "lowest_mixture_of_other_formulas": [{"formula": "Ca3Ga2Ge2", "space_group": "Immm", "share_of_atoms": 0.389, "formation_energy_eV_per_atom": -0.706, "structure_is_by_analogy": true}, {"formula": "CaGa2", "space_group": "P6_3/mmc", "share_of_atoms": 0.333, "formation_energy_eV_per_atom": -0.601, "structure_is_from": "the Materials Project"}, {"formula": "CaCu2Ge2", "space_group": "I4/mmm", "share_of_atoms": 0.278, "formation_energy_eV_per_atom": -0.414, "structure_is_from": "the Materials Project"}], "energy_above_that_mixture_meV_per_atom": 48}, "notes_on_the_results": {"notes": ["No moments survive from a start with parallel spins.", "Its electrons could fill whole bands, but these overlap the next by at least 1.45 eV."]}, "run_times": {"relaxation_and_ground_state": ["The learned potential PET-MAD, first guess at the structure, which DFT may not use (9 atoms): 12 s on 4 vCPUs (AMD EPYC).", "r²SCAN single point, 4 runs (9 atoms): from 12 s (200 k-points, light settings) to 20 s (588 k-points) on 4 vCPUs (AMD EPYC), summing to 65 s.", "r²SCAN relaxation (9 atoms, 243 k-points, 5 steps): 26 s on 4 vCPUs (AMD EPYC).", "r²SCAN relaxation (9 atoms, 588 k-points, 5 steps): 13 s on 16 vCPUs (AMD EPYC).", "r²SCAN single point with band energies (9 atoms, 324 k-points, bands at 130 k-points): 15 s on 16 vCPUs (AMD EPYC).", "Together these used 14 vCPU-minutes."]}}